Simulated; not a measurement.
{"formula": "CsLiCN2", "space_group": "P2/c", "property": "point defect", "of": {"defect": "Zn on Li's site"}, "method": {"name": "DD-RSH-CAM supercell at one k-point, with the atoms held where r²SCAN left them after a search in PBEsol, and corrected for its size", "program": "VASP 6.6.1, with our DFT code for the band gap and the permittivities, and pydefect 0.10.1 for the correction", "known_error": "Seventeen donors' levels were 0.19 eV from measured ones on average, but the six deeper than 0.1 eV were 0.4 off and the worst 1.7."}, "notes": ["Charges from +1 to −1 were calculated, in a supercell of 60 atoms whose images lie 10.2 Å apart. There, at one mean-value k-point, away from Γ, VASP relaxed twelve defect structures with PBEsol, and then, with r²SCAN, the best at each charge that the defect held. A relaxation stops, often at its first step in the second functional, once it is predicted to gain under 4 meV more in the first or 8 meV in the second, and that gain is counted. One that runs out of steps may have up to 50 meV left. The size correction (after Kumagai and Oba) uses a static permittivity of 9 to 49 by axis.", "VASP then ran DD-RSH-CAM on four of the defect's structures and on the perfect cell, with the atoms held. Those are the states that were stable in r²SCAN or might become so, and the hybrid hasn't tested any other charge. The valence-band top is the perfect cell's highest level, moved by r²SCAN's step from its k-point to the true top, and the gap of 5.5 eV is DD-RSH-CAM's by our DFT code. DD-RSH-CAM's share of exact exchange falls from 100% at short range to 32% at long range, which is the inverse of the crystal's electronic permittivity, and is half way between at 0.4 Å.", "Only the nearest neighbours are listed, so longer bonds may be left out.", "The remaining notes are on the crystal's structure and ground state.", "The gap in r²SCAN is typically 20 to 30% too narrow, by our tests."], "caution": "Some of these results are doubtful; see the notes after them.", "structure": {"cell": {"a": 6.224, "b": 4.709, "c": 5.969, "beta": 112.86}, "sites": [["Cs", "2e", 0, 0.2414, 0.25], ["Li", "2f", 0.5, 0.9938, 0.25], ["C", "2b", 0.5, 0.5, 0], ["N", "4g", 0.377, 0.2849, 0.9515]], "relaxed_in": "r²SCAN", "starting_structure": "a calculated one from the Alexandria database"}, "values": {"host_band_gap_eV": 5.45, "stable_charges": [1, -1], "transition_levels": [{"charges": "+1/-1", "above_valence_band_eV": 4.18, "below_conduction_band_eV": 1.27}]}, "ground_state": {"method": "r²SCAN", "program": "our DFT code", "energy_above_hull_meV_per_atom": 51, "magnetic_order": "none"}, "notes_on_the_results": {"notes": ["As the Fermi level rises through the gap, the defect's charge goes from +1 to −1. (+1/−1) lies 4.18 eV above the valence-band top and 1.27 eV below the conduction-band bottom. It takes more than one electron at once (negative U), and there the charge 0 lies 0.11 eV higher.", "Counting from the valence-band top, the study from r²SCAN's energies, in HSE06's gap of 4.0 eV, has (+1/0) at 2.85 eV; (0/−1) unsettled at 3.66 eV. That puts (+1/0) 1.16 eV below HSE06's conduction-band bottom. That study's energy at a charge of 0 isn't plain r²SCAN's, whose self-interaction tends to spread a carrier. The trapped electron's energy is taken from its orbital, as calculated in the same structure without that carrier. Not all of that study's levels are settled.", "At a charge of +1, it has 4 N at 2.06 Å, where Li had 4 N at 2.11 to 2.14 Å. At a charge of −1, it has 4 N at 2.37 to 2.89 Å and 1 C at 2.72 Å, where Li had 4 N at 2.11 to 2.14 Å and 1 C at 2.76 Å, and lies 0.8 Å off the site, and 2 N atoms have moved 0.8 to 1.0 Å off their sites.", "With self-interaction taken out, the study in r²SCAN traps an electron 1.16 eV from the conduction-band bottom, at a charge of 0. Methods can differ by half an eV or more on such a carrier, even on one structure."]}, "run_times": {"this_property": ["Our DFT code, r²SCAN DFPT permittivity and Born charges with their ground state (10 atoms, 60 k-points, further k-points of its own for the field's response): 10 s on 16 vCPUs (Intel Xeon).", "Our DFT code, RPA@r²SCAN dielectric matrix at one q-point with its ground state (10 atoms, 4 k-points, 673 empty bands, 150 eV screening cutoff): 15 s on 16 vCPUs (Intel Xeon).", "Our DFT code, DD-RSH-CAM single point (10 atoms, 36 k-points): 22 s on 16 vCPUs (Intel Xeon).", "Our DFT code, DD-RSH-CAM's screened stand-in single point with band energies (10 atoms, 36 k-points, bands at 5 k-points): 53 s on 16 vCPUs (Intel Xeon).", "Our DFT code, r²SCAN single point (10 atoms, 60 k-points): 9 s on 4 vCPUs (Intel Xeon).", "Our DFT code, HSE06 single point with band energies (10 atoms, 36 k-points, bands at 5 k-points): 46 s on 16 vCPUs (Intel Xeon).", "Our DFT code, r²SCAN single point with band energies (10 atoms, 126 k-points, bands at 4 k-points): 10 s on 4 vCPUs (Intel Xeon).", "Our DFT code, r²SCAN DFPT Γ-point phonons, permittivity and Born charges with their ground state (10 atoms, 60 k-points, further k-points of its own for the field's response): 19 s on 16 vCPUs (Intel Xeon).", "pydefect, finite-size charge corrections, 19 runs: 2 to 4 s each on 4 vCPUs (AMD EPYC), summing to 56 s.", "Its runs, timed or not, include those on the perfect crystal, and the semilocal search for the defect's structures."]}}